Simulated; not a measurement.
{"formula": "LiH2At", "space_group": "Cmcm", "property": "relaxed structure and formation energy", "method": {"name": "r²SCAN+rVV10", "program": "our DFT code", "known_error": "On layered crystals in our tests, it missed measured formation enthalpies by 0.08 eV per atom and volumes by 1.9% on average."}, "notes": ["The values with spin–orbit coupling rest on a further run, with no atom moved. All the others leave it out. In our tests on six compounds, our DFT code and VASP differed by 0.01 eV per atom on average in the coupling's effect on the formation energy.", "The hull is built from a list of measured and predicted phases of these elements, in the same method. Most of those were relaxed by a learned potential and then loosely by DFT, which in a few left the potential's cell as it was.", "The formation energy leaves out zero-point energy, which matters with so much hydrogen.", "The formation energy is relative to bcc Li, H₂ molecules and solid At₂ (a calculated form, as the solid has never been made).", "Our list of phases has no other structure of this formula, so none was compared.", "Nearly all the compounds of At from which the hull is built are copies of like elements' compounds, so a missing competing phase is likelier than usual.", "Spin–orbit coupling, left out unless a result names it, is strong in At. In our r²SCAN tests it raised four astatides' formation energies by 0.2 eV per At atom, lowered KAtF₄'s by as much, and narrowed the astatides' gaps by up to 0.9 eV.", "Astatine has no stable isotope, so this crystal is radioactive.", "The gap in r²SCAN+rVV10 is typically 20 to 30% too narrow, by our tests.", "With spin–orbit coupling a gap in r²SCAN+rVV10 is usually too narrow, so it needn't be nearer the real one than the gap without."], "structure": {"cell": {"a": 4.82, "b": 14.055, "c": 4.976}, "sites": [["Li", "4c", 0, 0.245, 0.25], ["H", "8f", 0, 0.4396, 0.6751], ["At", "4c", 0, 0.8579, 0.25]], "relaxed_in": "r²SCAN+rVV10", "before_relaxation": {"source": "a guess, made by putting other elements into another crystal's structure, with its cell estimated from like compounds, by learned potentials and a fit to DFT's volumes", "space_group": "Cmcm", "cell": {"a": 4.829, "b": 15.77, "c": 5.022}, "sites": [["Li", "4c", 0, 0.2441, 0.25], ["H", "8f", 0, 0.4299, 0.6759], ["At", "4c", 0, 0.8474, 0.25]]}}, "values": {"formation_energy_eV_per_atom": -0.558, "energy_above_hull_meV_per_atom": 18, "band_gap_eV": 4.72, "gap_is_direct": false, "least_direct_gap_eV": 4.96, "density_g_per_cm3": 4.31, "volume_Å3_per_atom": 21.07, "magnetic_order": "none", "formation_energy_with_spin_orbit_eV_per_atom": -0.497, "band_gap_with_spin_orbit_eV": 4.0, "least_direct_gap_with_spin_orbit_eV": 4.24, "dimensions_of_bonding": 2, "is_polar": false, "nearest_neighbours_Å": {"H–H": 0.75, "Li–At": 2.88}, "neighbours": {"Li": "4 At (2 at 2.88 and 2 at 2.89 Å) [LiAt₄ tetrahedron, angles 106 to 120°]", "H": "1 H at 0.75 Å", "At": "4 Li (2 at 2.88 and 2 at 2.89 Å)"}, "shortest_distances_of_other_pairs_Å": {"Li–Li": 3.47}, "lowest_mixture_of_other_formulas": [{"formula": "H2", "space_group": "I4/mmm", "share_of_atoms": 0.5, "formation_energy_eV_per_atom": -0.004, "structure_is_from": "the Materials Project"}, {"formula": "LiAt", "space_group": "P6_3/mmc", "share_of_atoms": 0.5, "formation_energy_eV_per_atom": -1.147, "structure_is_by_analogy": true}], "energy_above_that_mixture_meV_per_atom": 18}, "notes_on_the_results": {"notes": ["DFT reaches this structure both by itself and after a learned potential has taken the relaxation's first steps. No distortion of lower symmetry was looked for, except any that an order of spins or orbitals brings, so the crystal may be unstable against one.", "The strongest bonds, judged by their lengths, form layers and separate H₂ groups, and the shortest contact between those is H–H at 2.43 Å. That joins two of one kind of part, and not parts of different kinds.", "The relaxed crystal is itself among the listed phases, one built by analogy with a form of LiH₂I.", "No moments survive from a start with parallel spins.", "The band gap is indirect, from a point near k = (0.17, 0, 0) to a point near k = (0, 1, 0.33). The least direct gap lies at a point near k = (0.28, 0, 0). Here k is in the reciprocal axes of the conventional cell."]}, "run_times": {"relaxation_and_ground_state": ["The learned potential PET-MAD, first guess at the structure, which DFT may not use (8 atoms): 13 s on 4 vCPUs (Intel Xeon).", "Our DFT code, r²SCAN+rVV10 single point, 3 runs (8 atoms): from 13 s (36 k-points) to 31 s (75 k-points, spin-polarised) on 4 vCPUs (Intel Xeon), summing to 73 s.", "Our DFT code, r²SCAN+rVV10 relaxation, unconverged (8 atoms, 48 k-points, 30 steps): 5.1 min on 4 vCPUs (Intel Xeon).", "Our DFT code, r²SCAN+rVV10 relaxation, 4 runs (8 atoms): from 26 s (36 k-points, 2 steps) to 4.0 min (75 k-points, 22 steps) on 4 vCPUs (Intel Xeon), summing to 8.7 min.", "Our DFT code, r²SCAN+rVV10 relaxation (8 atoms, 216 k-points, 27 steps): 1.8 min on 16 vCPUs (Intel Xeon).", "Our DFT code, r²SCAN+rVV10 single point with band energies, 2 runs (8 atoms, 75 k-points): 22 s (bands at 31 k-points) and 25 s (bands at 64 k-points) on 4 vCPUs (Intel Xeon).", "Our DFT code, r²SCAN+rVV10+SOC single point with band energies, 2 runs (8 atoms, 36 k-points): 19 s (bands at 13 k-points) and 53 s (with a search for the band edges over many further k-points) on 16 vCPUs (Intel Xeon).", "Together these used 1.9 vCPU-hours."]}}